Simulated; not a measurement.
{"formula": "Rb3KCl4", "space_group": "Pm-3m", "property": "band gap", "method": {"name": "HSE06, without phonons or spin–orbit coupling, but for the values that name the coupling", "program": "dft"}, "structure": {"cell": {"a": 6.481}, "sites": [["Rb", "3c", 0, 0.5, 0.5], ["K", "1a", 0, 0, 0], ["Cl", "1b", 0.5, 0.5, 0.5], ["Cl", "3d", 0.5, 0, 0]], "relaxed_in": "r²SCAN+rVV10", "starting_structure": "a calculated one from the Open Quantum Materials Database"}, "values": {"band_gap_eV": 6.37, "gap_type": "direct", "valence_top_at": "Γ", "conduction_bottom_at": "Γ", "least_direct_gap_eV": 6.37, "band_gap_with_spin_orbit_eV": 6.33}, "ground_state": {"method": "r²SCAN+rVV10", "program": "dft", "energy_above_hull_meV_per_atom": 11, "band_gap_eV": 5.55, "magnetic_order": "none"}, "notes_on_the_results": {"notes": ["The gap with spin–orbit coupling is HSE06's, less the 0.04 eV that the coupling takes from the gap in r²SCAN on this structure.", "The remaining notes are on the crystal's structure and ground state.", "The crystal's relaxation began in space group Pm with 8 atoms in the primitive cell, and ended within 0.03 Å of the higher symmetry of space group Pm-3m."], "on_the_method": {"known_error": "In our tests on 19 halides to which it gave over 6 eV, HSE06 was 2 eV narrower than the measured gap on average."}}, "run_times": {"this_property": ["HSE06 single point with band energies (8 atoms, 3×3×3 k-mesh, bands at 7 k-points): 15 s on 16 vCPUs (Intel Xeon).", "r²SCAN single point, 2 runs (8 atoms): 20 s (128 k-points) and 23 s (36 k-points) on 4 vCPUs (Intel Xeon).", "r²SCAN single point with band energies, 2 runs (8 atoms, 36 k-points): 16 s (bands at 5 k-points) and 27 s (bands at 96 k-points) on 4 vCPUs (Intel Xeon).", "r²SCAN+SOC single point with band energies (8 atoms, 36 k-points, with a search for the band edges over many further k-points): 14 s on 16 vCPUs (Intel Xeon).", "Together these used 13 vCPU-minutes.", "Of these, the runs added for a study of the band edges with spin–orbit coupling (methods run: r²SCAN, r²SCAN+SOC) used 9.5 vCPU-minutes.", "A calculation may also rest on runs that weren't added for it."]}}